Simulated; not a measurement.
{"formula": "C6H10O3", "space_group": "C2/c", "property": "relaxed structure and formation energy", "method": {"name": "r²SCAN+rVV10", "program": "dft", "known_error": "On molecular and organic crystals with hydrogen in our tests, none with a Hubbard U, it put 14 formation energies 0.1 eV per atom below their measured enthalpies, and made volumes 5% too small, on average. Its competing phases and elements may have used any of our builds. Put on one zero, their energies agreed within 0.13 meV per atom in nine of ten, but about one magnetic run in fifty ended in another state."}, "notes": ["The hull is built from a list of measured and predicted phases of these elements, in the same method. Most of those were relaxed by a learned potential and then loosely by DFT, which in a few left the potential's cell as it was.", "The formation energy leaves out zero-point energy, which matters with so much hydrogen.", "The cohesive energy is relative to free atoms, and not to free molecules.", "An organic compound can lie far above the hull and still keep, since its bonds change only over high barriers.", "The groups are judged by their atoms' distances, and leave out bonds to metals.", "A label such as C1 counts that element's sites, in the structure's order.", "The formation energy is relative to graphite, H₂ molecules and O₂ molecules.", "In a crystal of molecules, the gap in r²SCAN+rVV10 was typically 35 to 45% narrower than by G₀W₀ in our tests."], "structure": {"cell": {"a": 16.516, "b": 5.913, "c": 12.299, "beta": 101.62}, "sites": [["C", "8f", 0.0842, 0.2101, 0.1572], ["C", "8f", 0.0941, 0.335, 0.9616], ["C", "8f", 0.1251, 0.0222, 0.2358], ["C", "8f", 0.1364, 0.2248, 0.0674], ["C", "8f", 0.1566, -0.0254, 0.0514], ["C", "8f", 0.1811, 0.1091, 0.6714], ["H", "8f", 0.0211, 0.1617, 0.1176], ["H", "8f", 0.041, 0.4802, 0.6706], ["H", "8f", 0.0781, 0.0851, 0.7603], ["H", "8f", 0.1008, 0.1116, 0.5082], ["H", "8f", 0.115, 0.5175, 0.8402], ["H", "8f", 0.1609, 0.0987, 0.3112], ["H", "8f", 0.1746, 0.2918, 0.6776], ["H", "8f", 0.1939, 0.3156, 0.1005], ["H", "8f", 0.2055, 0.048, 0.5046], ["H", "8f", 0.2459, 0.0665, 0.7037], ["O", "8f", 0.0209, 0.3033, 0.9197], ["O", "8f", 0.0817, 0.4175, 0.2152], ["O", "8f", 0.1435, 0.4626, 0.9161]], "relaxed_in": "r²SCAN+rVV10", "before_relaxation": {"source": "a measured one from the Crystallography Open Database", "space_group": "C2/c", "cell": {"a": 17.383, "b": 6.188, "c": 12.361, "beta": 101.16}, "sites": [["C", "8f", 0.0854, 0.2263, 0.1556], ["C", "8f", 0.094, 0.3382, 0.9606], ["C", "8f", 0.1251, 0.0535, 0.2351], ["C", "8f", 0.1344, 0.2386, 0.0675], ["C", "8f", 0.1559, 0.0017, 0.0541], ["C", "8f", 0.1762, 0.0766, 0.6733], ["H", "8f", 0.0323, 0.1789, 0.1225], ["H", "8f", 0.049, 0.4958, 0.6743], ["H", "8f", 0.0861, 0.0387, 0.7584], ["H", "8f", 0.112, 0.0783, 0.5124], ["H", "8f", 0.1164, 0.4997, 0.8548], ["H", "8f", 0.1566, 0.1198, 0.2999], ["H", "8f", 0.1652, 0.2298, 0.6776], ["H", "8f", 0.1823, 0.3203, 0.096], ["H", "8f", 0.2005, 0.0114, 0.5179], ["H", "8f", 0.2312, 0.052, 0.7039], ["O", "8f", 0.0257, 0.3088, 0.9203], ["O", "8f", 0.0814, 0.425, 0.2118], ["O", "8f", 0.1406, 0.4528, 0.9136]]}}, "values": {"formation_energy_eV_per_atom": -0.453, "energy_above_hull_meV_per_atom": 120, "cohesive_energy_eV_per_atom": 4.57, "band_gap_eV": 5.29, "gap_is_direct": true, "least_direct_gap_eV": 5.29, "density_g_per_cm3": 1.47, "volume_Å3_per_atom": 7.74, "magnetic_order": "none", "covalent_groups_of_non_metals_per_formula_unit": {"C6H10O3": 1}, "dimensions_of_bonding": 0, "is_polar": false, "nearest_neighbours_Å": {"H–O": 0.99, "C–H": 1.09, "C–O": 1.23}, "neighbours": {"C1": "1 H at 1.10 Å, 1 O at 1.42 Å and 2 C at 1.53 and 1.54 Å", "C2": "2 O at 1.23 and 1.32 Å (123° apart) and 1 C at 1.50 Å", "C3, C5 and C6": "2 H at 1.09 Å (107 to 109° apart) and 2 C at 1.53 to 1.54 Å (C–C–C 102 to 106°)", "C4": "1 H at 1.10 Å and 3 C (1 at 1.50, 1 at 1.53 and 1 at 1.54 Å)", "H1, H3, H4, H6, H7, H8, H9 and H10": "1 C at 1.09 to 1.10 Å", "H2 and H5": "1 O at 0.99 to 1.01 Å, facing 1 O at 1.57 to 1.71 Å (O–H···O 171 to 172°)", "O1": "1 C at 1.23 Å", "O2 and O3": "1 H at 0.99 to 1.01 Å and 1 C at 1.32 to 1.42 Å"}, "lowest_mixture_of_other_formulas": [{"formula": "H2O", "space_group": "R-3", "share_of_atoms": 0.474, "formation_energy_eV_per_atom": -1.067, "structure_is_from": "the Materials Project"}, {"formula": "CH4", "space_group": "I-43m", "share_of_atoms": 0.263, "formation_energy_eV_per_atom": -0.258, "structure_is_from": "the Materials Project"}, {"formula": "C", "share_of_atoms": 0.263}], "energy_above_that_mixture_meV_per_atom": 120}, "measured": ["Measured at an unlisted temperature: a = 17.383 Å, b = 6.188 Å, c = 12.361 Å and β = 101.16° (Acta Crystallographica, Section B, 2002; COD 2103120). The relaxed volume is 9.8% smaller. In the measured cell, the relaxed fractional coordinates put every atom but H within 0.23 Å of its measured place, and every H within 0.42 Å. A measured place of H is often rough, above all where it was found with X-rays, which hardly see H and put it too near the atom that it is bonded to.", "Measured: volume 8.58 Å³/atom (293 K, diffraction)."], "notes_on_the_results": {"notes": ["DFT reaches this structure both by itself and after a learned potential has taken the relaxation's first steps. No distortion of lower symmetry was looked for, except any that an order of spins or orbitals brings, so the crystal may be unstable against one.", "Its volume ends 10% smaller than in the measured structure from which it began. The calculation leaves out thermal and zero-point expansion.", "The strongest bonds, judged by their lengths, form separate C₆H₁₀O₃ groups, and the shortest contact between those is H–O at 1.57 Å. Between atoms other than H it is O–O at 2.58 Å.", "Another structure of this formula, a measured one (COD 1564307) in space group P2_1/c, made of separate C₆H₁₀O₃ molecules whose atoms are bonded differently, lies 10 meV per atom above the crystal.", "No moments survive from a start with parallel spins.", "The band gap is direct, at a point near k = (0.93, 0.44, 0). The valence bands are as high at the zone-boundary point k = (0.5, 0.5, 0), to within 0.01 eV. The conduction bands are as low at the zone-boundary point k = (0.5, 0.5, 0), to within 0.01 eV. Here k is in the reciprocal axes of the conventional cell."]}, "run_times": {"relaxation_and_ground_state": ["The learned potential PET-MAD, first guess at the structure, which DFT may not use (76 atoms): 42 s on 4 vCPUs (AMD EPYC).", "r²SCAN+rVV10 single point, 2 runs (76 atoms, 16 k-points, spin-polarised): 15 to 23 s each on 16 vCPUs (Intel Xeon).", "r²SCAN+rVV10 relaxation, 4 runs (76 atoms): from 21 s (15 k-points, 9 steps) to 36 s (12 k-points, 12 steps) on 16 vCPUs (Intel Xeon), summing to 1.9 min.", "r²SCAN+rVV10 single point with band energies, 2 runs (76 atoms, 25 k-points): 26 s (bands at 40 k-points) and 36 s (bands at 58 k-points) on 16 vCPUs (Intel Xeon).", "Together these used 60 vCPU-minutes."]}}